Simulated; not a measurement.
{"formula": "C20H28CoNa2O26", "space_group": "P-1", "property": "orbital make-up of the electronic states", "method": {"name": "r²SCAN+U+rVV10 (U = 2.3 eV on Co), with Löwdin's projections of the states", "program": "our DFT code", "known_error": "In our tests on eleven compounds of Cr to Ni, VASP's U, which acts on other orbitals than our DFT code's, gave the d states 1 to 9 points more of the valence edge, in one made the lowest empty state another band's, and moved the d states' centre up by up to 0.4 eV and the anion's p down by up to 0.6 in the five where those were compared, while another choice of orbitals often changes a share by 10 to 60% of itself."}, "notes": ["Our DFT code projects the states on free atoms' orbitals, made orthogonal by Löwdin's method, and our own script averages over energy, so counts and shares are approximate.", "A shell's centre is the mean energy of the middle 80% of its filled states, over all its element's atoms, and its marks are the means around their 10% and 90% points. Its count includes its share of the bonds, so a formally empty shell has one too.", "What a shell has below the lowest energy that is counted, as in the 2s bands of N, O and F, is left out, so its count can be short.", "Energies are from the valence-band top, and states are counted down to −12 eV. A shell may have gaps between its marks, so its centre is a mean and needn't be a level. Weight in a distant band can pull a mark far out, and the centre too.", "The U lowers the filled states of the shell that it acts on and raises the empty ones, so these figures depend on its size.", "The shares of the highest filled and the lowest empty state are means over any states that are degenerate with them. Those within 0.3 eV can differ, since a flatter band nearby can outweigh that state.", "The rest of the states lies in shells that aren't named, such as most elements' outer s, or in no orbital, as between the atoms. Most metals' empty p shells aren't projected on, so their neighbours' counts and shares take in part of that weight.", "The remaining notes are on the crystal's structure and ground state.", "In our tests on oxides, the gap in r²SCAN with a U missed measured ones by 0.5 eV on average, and was about as often too wide as too narrow.", "r²SCAN+U+rVV10 can choose the wrong magnetic order, or give one to a crystal that really has none.", "With a U, an order of the d orbitals can distort a crystal far more than it really does."], "caution": "The crystal's structure or ground state is in some doubt; see the notes after the results.", "structure": {"cell": {"a": 7, "b": 10.229, "c": 10.647, "alpha": 86.66, "beta": 71.75, "gamma": 78.1}, "sites": [["Na", "2i", 0.3179, 0.6727, 1], ["Co", "1a", 0, 0, 0], ["H", "2i", 0.0364, 0.1601, 0.5019], ["H", "2i", 0.0409, 0.0611, 0.7399], ["H", "2i", 0.0606, 0.2265, 0.0773], ["H", "2i", 0.1227, 0.4982, 0.7484], ["H", "2i", 0.1391, 0.2243, 0.9212], ["H", "2i", 0.2125, 0.9368, 0.7403], ["H", "2i", 0.2377, 0.3994, 0.0766], ["H", "2i", 0.2928, 0.0646, 0.2543], ["H", "2i", 0.3122, 0.3985, 0.9235], ["H", "2i", 0.3337, 0.9388, 0.0772], ["H", "2i", 0.3704, 0.5013, 0.2674], ["H", "2i", 0.4091, 0.9394, 0.9215], ["H", "2i", 0.4585, 0.9377, 0.2552], ["H", "2i", 0.4637, 0.8415, 0.504], ["C", "2i", 0.0388, 0.2784, 0.3286], ["C", "2i", 0.1089, 0.6131, 0.5781], ["C", "2i", 0.1321, 0.722, 0.3431], ["C", "2i", 0.1775, 0.4988, 0.6417], ["C", "2i", 0.1812, 0.6141, 0.4383], ["C", "2i", 0.3115, 0.3853, 0.5776], ["C", "2i", 0.3152, 0.5006, 0.3742], ["C", "2i", 0.3628, 0.2754, 0.6706], ["C", "2i", 0.3831, 0.3861, 0.4378], ["C", "2i", 0.4692, 0.7204, 0.6575], ["O", "2i", 0.0197, 0.8373, 0.3894], ["O", "2i", 0.0311, 0.2019, 0.9986], ["O", "2i", 0.093, 0.3025, 0.2082], ["O", "2i", 0.0961, 0.9977, 0.7981], ["O", "2i", 0.1035, 0.1664, 0.3752], ["O", "2i", 0.1975, 0.6999, 0.224], ["O", "2i", 0.2974, 0.2992, 0.7914], ["O", "2i", 0.3032, 0.9122, 0.9986], ["O", "2i", 0.3272, 0.4372, 0.0004], ["O", "2i", 0.4047, 0.0005, 0.1954], ["O", "2i", 0.4047, 0.8365, 0.6122], ["O", "2i", 0.4109, 0.6964, 0.7758], ["O", "2i", 0.4701, 0.1625, 0.6233]], "relaxed_in": "r²SCAN+U+rVV10 (U = 2.3 eV on Co)", "starting_structure": "a measured one from the Crystallography Open Database"}, "values": {"filled_shells": {"Co 3d": {"electrons_per_atom": 7.2, "centre_eV": -1.98, "lower_mark_eV": -5.1, "upper_mark_eV": -0.1}, "H 1s": {"electrons_per_atom": 0.4, "centre_eV": -7.36, "lower_mark_eV": -10.0, "upper_mark_eV": -4.1}, "C 2p": {"electrons_per_atom": 2.3, "centre_eV": -5.55, "lower_mark_eV": -9.8, "upper_mark_eV": -1.6}, "O 2p": {"electrons_per_atom": 4.8, "centre_eV": -4.07, "lower_mark_eV": -8.2, "upper_mark_eV": -1.4}}, "shares_within_0.3_eV_of_the_valence_band_top_percent": {"Co 3d": 88, "O 2p": 10, "H 1s": 1, "the rest": 1}, "shares_within_0.3_eV_of_the_conduction_band_bottom_percent": {"C 2p": 69, "O 2p": 28, "the rest": 3}, "shares_of_the_highest_filled_state_percent": {"Co 3d": 84, "O 2p": 15, "the rest": 1}, "shares_of_the_lowest_empty_state_percent": {"C 2p": 68, "O 2p": 29, "H 1s": 1, "the rest": 3}, "other_spins_edge_below_the_valence_band_top_eV": 0.58, "other_spins_edge_above_the_conduction_band_bottom_eV": 0.0, "top_and_bottom_have_opposite_spins": true}, "ground_state": {"method": "r²SCAN+U+rVV10", "program": "our DFT code", "energy_above_hull_meV_per_atom": 89, "magnetic_order": "ferromagnetic", "kind_of_order_is_decided_in_this_method": false}, "notes_on_the_results": {"notes": ["The remaining notes are on the crystal's structure and ground state.", "Its volume ends 6% smaller than in the measured structure from which it began. The calculation leaves out thermal and zero-point expansion.", "The crystal's relaxation began in space group C2/m with 77 atoms in the primitive cell, and didn't keep that symmetry.", "The magnetic order is undecided, since the lowest states are too close to rank with confidence. The spins lie 7.0 Å or more apart and hardly couple, so they would be paramagnetic at all but the lowest temperatures.", "The electrons with a U may settle in several states, and this is the lowest that a search found in this cell."]}, "run_times": {"this_property": ["Our DFT code, r²SCAN+U+rVV10 single point with density of states (77 atoms, 36 k-points, 324-point k-mesh for the density of states, spin-polarised): 10 min on 16 vCPUs (AMD EPYC)."]}}